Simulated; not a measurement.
{"subject": "Segregation of Ag to the coincidence interface of Cu(111) with β-Si3N4(0001)", "series": ["Guests at the coincidence interface of Cu(111) with β-Si3N4(0001), in which the guest changes", "Ag at the interfaces of Cu (fcc), in which the other material or the faces that meet changes"], "method": "Plane-wave PAW r²SCAN, at a cutoff of 510 eV, with no spin–orbit coupling, zero-point energy or entropy. The periodic cell has 116 sites and one guest for every 0.50 nm² of the interface, 7.6 Å from its images. Its size is fixed, and its second interface, whose atoms are held, is 14.0 Å away across the Cu. The learned potential PET-MAD proposed forms at the interface from 20 starts. r²SCAN relaxed 6 of those forms, mostly the likeliest to be lowest. The perfect crystal, in a cell of 108 sites, was searched likewise. The starts had the guest both on sites and in holes, and an atom that it replaces goes to the perfect crystal. A guest beside a vacancy wasn't tried, and a large one may lie lower there. Nor was it tried on the sites of the Si3N4 or inside that, where it may lie lower. Relaxations ran to 0.015 eV/Å, looser than the program's default, on 6 k-points with a Gaussian smearing of 0.25 eV. Each energy is a single point on 42 k-points, at a smearing of 0.15 eV, with a search for lower electronic states, extrapolated to no smearing. In those the program solves a few k-points and interpolates to the rest, which isn't its default, and the search's trials take a coarser mesh. The other cells' meshes are about as dense. The other methods are such single points on r²SCAN's lowest structures, scaled to their own volume of Cu: PBEsol (480 eV, lengths × 0.9964) and RPBE (480 eV, lengths × 1.0269). Neighbours are an element's atoms up to 1.25 times as far as its nearest. A segregation energy is a form's energy less that of the guest's lowest form in the perfect crystal, so a negative one means that the interface binds it. Whether the guest would dissolve or precipitate isn't tested.", "known_errors": "In our tests on 6 cases at interfaces, twice the area moved the lowest segregation energy by 0.04 eV on average (8% of the mean size, and at most 0.11 eV), and the change in the work of separation by 0.07 eV on average (8% of the mean size, and at most 0.18 eV). Harder searches on other potentials found a form over 0.05 eV lower, in the bulk or at the interface, in none of 20 random cases, and on the faces in 4 of 20. None of those tests had a compound wire or SiO2. ", "lab_check": "Too few measurements could be compared to pass or fail our segregation energies at interfaces. Against the only one, a loosely measured enthalpy at Al's interface with Al₂O₃, r²SCAN bound the guest too weakly, by 57% of the measured size.", "clean_interface": {"method": "r²SCAN", "surface_cells_of_wire_and_partner": [9, 1], "angle_between_their_shortest_lattice_vectors_deg": 0.0, "wire_strain_percent": 0, "partner_principal_strains_percent": [-0.3, -0.3], "wire_thickness_A": 14.0, "partner_thickness_A": 11.8, "wire_atoms_in_a_full_layer": 9, "wire_atoms_added_at_the_interface": -3, "wires_outer_layers": [{"atoms": 6, "spacing_from_the_partners_first_layer_A": 1.36}], "pairs_across_the_interface": {"Cu-N": {"shortest_A": 2.0, "within_2.44_A": {"pairs_per_nm2": 12.0, "mean_A": 2.01}}, "Cu-Si": {"shortest_A": 2.43, "within_2.92_A": {"pairs_per_nm2": 12.0, "mean_A": 2.51}}}, "work_of_separation_J_m2": 2.74, "parted_face": "The faces keep the interface's own arrangement or number of atoms, so they aren't both perfect.", "work_of_adhesion_against_a_perfect_face_J_m2": 2.17, "work_of_parting_one_layer_within_the_wire_J_m2": 2.68, "found_by": "learned potentials' searches over translations and the number of the wire's atoms, with the lowest forms relaxed in r²SCAN. The orientation and termination were chosen, and the interface was kept sharp."}, "in_the_perfect_crystal": [{"form": "in place of Cu", "r²SCAN": {"site_without_the_guest": {"neighbours": "12 Cu at a mean 2.53 Å", "Voronoi_volume_A3": 11.4}, "guest_to_neighbours_A": {"Cu": [2.59, 2.59, 2.59, 2.59, 2.59, 2.59, 2.59, 2.59, 2.59, 2.59, 2.59, 2.59]}, "guest_Voronoi_volume_A3": 12.3, "largest_move_of_the_host_A": 0.06, "guest_Bader_charge_e": -0.17, "guest_Hirshfeld_moment_muB": 0.0}, "PBEsol": {"guest_Hirshfeld_moment_muB": 0.0}, "RPBE": {"guest_Hirshfeld_moment_muB": 0.0}}], "at_the_interface": [{"form": "in place of Cu, 2.8 Å from the plane (the roomiest site)", "such_places_per_nm2": 6.02, "r²SCAN": {"site_without_the_guest": {"neighbours": "10 Cu at a mean 2.51 Å", "Voronoi_volume_A3": 13.0}, "guest_to_neighbours_A": {"Cu": [2.55, 2.55, 2.56, 2.56, 2.58, 2.6, 2.64, 2.68, 2.72, 2.72], "N": [3.35, 3.69], "Si": [3.48, 3.67]}, "guest_Voronoi_volume_A3": 14.5, "largest_move_of_the_host_A": 0.19, "guest_Bader_charge_e": -0.09, "guest_Hirshfeld_moment_muB": 0.0, "segregation_energy_eV": -0.29}, "PBEsol": {"guest_Hirshfeld_moment_muB": 0.0}, "RPBE": {"guest_Hirshfeld_moment_muB": 0.0}}, {"form": "in place of Cu, 2.7 Å from the plane", "such_places_per_nm2": 6.02, "r²SCAN": {"site_without_the_guest": {"neighbours": "11 Cu at a mean 2.53 Å", "Voronoi_volume_A3": 12.3}, "guest_to_neighbours_A": {"Cu": [2.49, 2.54, 2.54, 2.58, 2.59, 2.61, 2.63, 2.63, 2.64, 2.65, 2.68]}, "guest_Voronoi_volume_A3": 13.3, "largest_move_of_the_host_A": 0.14, "guest_Bader_charge_e": -0.15, "guest_Hirshfeld_moment_muB": 0.0, "segregation_energy_eV": -0.16}}, {"form": "in place of Cu, 0.7 Å from the plane", "such_places_per_nm2": 6.02, "r²SCAN": {"site_without_the_guest": {"neighbours": "1 N at a mean 2.01 Å, 7 Cu at a mean 2.57 Å and 3 Si at a mean 2.94 Å", "Voronoi_volume_A3": 12.8}, "guest_to_neighbours_A": {"N": [2.22], "Cu": [2.51, 2.57, 2.57, 2.61, 2.66, 2.74, 2.76], "Si": [2.63, 3.17, 3.26]}, "guest_Voronoi_volume_A3": 14.1, "largest_move_of_the_host_A": 0.15, "guest_Bader_charge_e": 0.07, "guest_Hirshfeld_moment_muB": 0.0, "segregation_energy_eV": -0.13}}, {"form": "in place of Cu, 2.7 Å from the plane (the tightest site)", "such_places_per_nm2": 6.02, "r²SCAN": {"site_without_the_guest": {"neighbours": "12 Cu at a mean 2.53 Å", "Voronoi_volume_A3": 11.4}, "guest_to_neighbours_A": {"Cu": [2.55, 2.55, 2.57, 2.58, 2.58, 2.59, 2.59, 2.59, 2.6, 2.6, 2.61, 2.61]}, "guest_Voronoi_volume_A3": 12.2, "largest_move_of_the_host_A": 0.08, "guest_Bader_charge_e": -0.21, "guest_Hirshfeld_moment_muB": 0.0, "segregation_energy_eV": 0.02}}, {"form": "in place of Cu, 0.7 Å from the plane", "such_places_per_nm2": 6.02, "r²SCAN": {"site_without_the_guest": {"neighbours": "1 N at a mean 2.00 Å, 7 Cu at a mean 2.52 Å and 2 Si at a mean 2.69 Å", "Voronoi_volume_A3": 12.2}, "guest_to_neighbours_A": {"N": [2.22], "Si": [2.47, 3.05], "Cu": [2.47, 2.55, 2.55, 2.58, 2.58, 2.63, 2.67]}, "guest_Voronoi_volume_A3": 13.4, "largest_move_of_the_host_A": 0.17, "guest_Bader_charge_e": -0.1, "guest_Hirshfeld_moment_muB": 0.0, "segregation_energy_eV": 0.17}}, {"form": "interstitial, 1.2 Å from the plane", "such_places_per_nm2": 2.01, "r²SCAN": {"nearest_site_of_the_clean_cell_A": 1.8, "guest_to_neighbours_A": {"N": [2.15], "Cu": [2.4, 2.4, 2.41, 2.81, 2.81, 2.81], "Si": [2.7, 2.71, 2.72]}, "guest_Voronoi_volume_A3": 13.9, "largest_move_of_the_host_A": 0.35, "guest_Bader_charge_e": 0.01, "guest_Hirshfeld_moment_muB": 0.0, "segregation_energy_eV": 1.02}}], "lowest_form": {"segregation_energy_eV": {"r²SCAN": -0.29, "PBEsol": -0.26, "RPBE": -0.26}, "agreement": "The methods agree on the sign. In r²SCAN, PBEsol and RPBE the interface binds the guest. They span 0.03 eV, or 10% of the largest."}, "cohesion": {"method": "The cell is parted between its two materials by 13 Å of vacuum, with a dipole correction, and relaxed. The change in the work of separation is the guest's energy on the faces less that in its lowest form at the interface (Rice and Wang's measure), so a positive one strengthens it and a negative one embrittles it. This is ideal brittle parting, with no plasticity, and it matters only as far as the guest gathers there. r²SCAN relaxed 5 of the potential's forms on the faces. Some places that would also draw an added Cu atom out of the perfect crystal aren't counted for an added guest. The two materials stay joined at the cell's second interface.", "lab_check": "This sort missed its lab check, of the sign of a guest's effect on adhesion. With the guest in the lowest form that counted on either face, r²SCAN (in some cases r²SCAN+rVV10) had the right sign in 12 of 13 cases where it lowers a measured adhesion, and in 6 of 11 where it raises one (3 of 11 before we found values on oxides' faces unsound, and stopped counting them). With the guest kept on the wire's face those were 9 of 13 and 9 of 11. Most of the measurements are loose, and a bare face can be far more reactive than a real one.", "doubts": ["Some of these results are doubtful; see the notes after them."], "with_the_guest_on_the_face_of_the_wire": {"form": "in place of Cu, 0.3 Å beyond the outermost plane of the face of Cu", "r²SCAN": {"site_without_the_guest": {"neighbours": "7 Cu at a mean 2.49 Å"}, "guest_to_neighbours_A": {"Cu": [2.6, 2.6, 2.6, 2.6, 2.65, 2.66, 2.69]}, "largest_move_of_the_host_A": 0.08, "guest_Bader_charge_e": -0.13, "guest_Hirshfeld_moment_muB": 0.0, "change_in_work_function_eV": -0.01, "segregation_energy_eV": -0.78}, "PBEsol": {"guest_Hirshfeld_moment_muB": 0.0}, "RPBE": {"guest_Hirshfeld_moment_muB": 0.0}, "change_in_work_of_separation_eV_per_guest": {"r²SCAN": -0.48, "PBEsol": -0.46, "RPBE": -0.41}, "at_this_coverage": {"r²SCAN": {"J_m2": -0.15, "percent_of_the_clean_work": -5.6}}, "agreement": "The methods agree on the sign. In r²SCAN, PBEsol and RPBE it lowers the work of separation of the interface. They span 0.07 eV, or 15% of the largest."}, "with_the_guest_on_the_face_of_the_other_material": {"form": "added, 0.3 Å beyond the outermost plane of the face of Si3N4", "r²SCAN": {"guest_to_neighbours_A": {"N": [2.33, 2.35, 2.39], "Si": [2.56, 2.88, 2.92]}, "largest_move_of_the_host_A": 0.36, "guest_Bader_charge_e": 0.47, "guest_Hirshfeld_moment_muB": 0.08, "change_in_work_function_eV": -0.77, "segregation_energy_eV": -0.02}, "PBEsol": {"guest_Hirshfeld_moment_muB": 0.1}, "RPBE": {"guest_Hirshfeld_moment_muB": 0.08}, "change_in_work_of_separation_eV_per_guest": {"r²SCAN": 0.27, "PBEsol": 0.34, "RPBE": 0.37}, "at_this_coverage": {"r²SCAN": {"J_m2": 0.09, "percent_of_the_clean_work": 3.2}}, "agreement": "The methods agree on the sign. In r²SCAN, PBEsol and RPBE it raises the work of this parting, which isn't the easiest. They span 0.10 eV, or 27% of the largest."}, "notes_on_the_results": {"doubts": ["In r²SCAN, on the faces, the final single point has forces of up to 0.26 eV/Å, so the form may lie somewhat lower.", "The clean Cu parts more easily within itself, so this isn't where the joint would break, and its own atoms may also gain by staying on the other face.", "So its faces are metastable, and the value of a guest that disturbs them is unsure by up to about 0.7 eV.", "The bare Si3N4 is rough and soft. "]}}, "structure": {"about": "The lowest form at the interface, relaxed in r²SCAN, in Å, from the guest outwards. The interface is normal to z.", "cell": [[7.585, 0.0, 0.0], [-3.792, 6.569, 0.0], [0.0, 0.0, 25.863]], "atoms": "Ag 0.00 0.00 0.00; Cu -2.53 0.00 -0.28; Cu -1.23 2.22 -0.29; Cu 1.44 -0.81 1.95; Cu -1.23 -2.24 -0.19; Cu 1.34 2.19 -0.19; Cu 1.36 -2.21 -0.20; Cu 2.63 -0.04 -0.20; Cu -1.21 0.71 -2.28; Cu 1.34 0.71 -2.26; Cu 0.07 -1.49 -2.28; N -1.13 0.67 3.08; Cu 0.04 -2.82 1.82; Si -0.86 -1.05 3.21; Cu 2.80 1.42 1.83; Cu -2.46 -1.49 -2.27; Si 0.23 1.78 3.20; N 1.58 0.70 3.25; Cu 0.08 2.90 -2.29; Cu 2.60 -1.48 -2.30; Cu -3.72 2.18 -0.20; N -2.48 -1.67 3.24; Si -2.77 1.29 3.20; Cu 3.84 -2.21 -0.19; Cu -3.74 0.72 -2.31; Cu -2.48 2.91 -2.29; Cu 2.65 -3.08 1.84; Cu 4.02 -0.72 1.84; Cu -1.18 -0.75 -4.33; Cu 0.08 1.43 -4.34; Cu 1.34 -0.75 -4.35; N -0.11 -1.53 4.71; N -2.51 3.01 3.24; Cu -2.44 1.43 -4.34; Cu 0.07 -2.94 -4.34; Cu 2.60 1.44 -4.34; Si 2.44 0.21 4.67; N 0.26 2.67 4.71; Si 1.27 -2.57 4.66; N 2.65 -1.51 4.57; Cu 2.61 -2.95 -4.36; Cu 3.88 -0.75 -4.36; N -3.55 0.89 4.71; Cu -4.99 2.90 -2.28; Cu 5.09 -3.10 1.84; N -1.14 0.68 6.11; Si -0.94 -1.04 6.15; Si 0.25 1.71 6.15; N 1.65 0.69 6.14; Cu 0.07 -0.02 -6.43; Si 4.25 -2.18 4.66; Si -2.72 1.36 6.15; Cu -1.17 -2.22 -6.39; N -2.53 -1.74 6.14; Cu -2.42 -0.02 -6.43; Cu -1.17 2.13 -6.43; Cu 1.35 2.16 -6.39; Cu 1.35 -2.23 -6.40; Cu 2.62 -0.03 -6.40; N -2.54 3.08 6.14; Cu 5.14 -2.95 -4.34; Cu -3.70 2.15 -6.39; N -0.14 -1.53 7.60; Cu 3.89 -2.23 -6.40; Si 2.46 0.21 7.59; N 0.27 2.65 7.60; Si 1.27 -2.54 7.59; N 2.65 -1.51 7.58; N -3.55 0.91 7.60; Cu 1.33 0.72 -8.45; Cu 0.10 -1.49 -8.47; Cu -1.16 0.69 -8.74; Cu -2.38 -1.48 -8.44; Cu 0.10 2.87 -8.46; Cu 2.63 -1.50 -8.43; Si 4.24 -2.20 7.59; N -1.14 0.68 9.06; Si -0.94 -1.04 9.06; N 1.65 0.70 9.05; Si 0.24 1.71 9.06; Cu -2.43 2.83 -8.45; Cu -3.67 0.68 -8.46; N -2.52 -1.74 9.05; Si -2.73 1.36 9.06; N -2.55 3.09 9.05; Cu -4.95 2.88 -8.41; Cu 1.38 -0.66 -10.44; N -0.14 -1.52 10.51; Si 2.45 0.21 10.50; Cu 2.60 1.44 -10.42; N 0.26 2.65 10.51; Cu 0.12 -3.02 -10.42; Si 1.26 -2.54 10.50; Cu -1.08 -0.85 -10.80; Cu 0.15 1.51 -10.80; N 2.65 -1.51 10.52; N -3.55 0.91 10.51; Cu 2.55 -3.03 -10.44; Cu -2.50 1.39 -10.80; Cu 4.01 -0.83 -10.44; Si 4.23 -2.20 10.50; Cu 5.22 -2.93 -10.42; N 1.63 0.70 11.94; Si -0.94 -1.03 11.99; N -1.15 0.68 12.03; Si 0.23 1.72 11.99; N -2.52 -1.73 11.94; Si -2.73 1.36 11.99; N -0.13 -1.52 -12.44; N -2.55 3.07 11.94; Si 2.45 0.25 -12.48; N 0.25 2.67 -12.44; Si 1.22 -2.55 -12.48; N 2.65 -1.51 -12.48; N -3.56 0.90 -12.44; Si 4.26 -2.22 -12.48"}, "run_times": ["relaxations with the learned potential PET-MAD, which propose the guest's sites, 3 runs (108 to 116 atoms): 100 to 143 s each on 16 vCPUs (AMD EPYC, Intel Xeon).", "r²SCAN relaxation, 19 runs (108 to 117 atoms): 95 to 776 s each on 8 vCPUs (AMD EPYC, Intel Xeon).", "r²SCAN single point, with a search for lower electronic states, in the DFT code, 7 runs (108 to 117 atoms): 29 to 65 s each on one H200.", "r²SCAN single point, with a search for lower electronic states, in the DFT code, 7 runs (108 to 117 atoms): 526 to 894 s each on 16 vCPUs (AMD EPYC, Intel Xeon).", "PBEsol stresses of the perfect crystal, for its lattice, in the DFT code (1 atoms): 4 s on 16 vCPUs (AMD EPYC).", "PBEsol single point, with a search for lower electronic states, in the DFT code, 2 runs (108 to 116 atoms): 367 s each on 16 vCPUs (AMD EPYC).", "PBEsol single point, with a search for lower electronic states, in the DFT code, 5 runs (108 to 117 atoms): 22 to 35 s each on one H200.", "RPBE stresses of the perfect crystal, for its lattice, in the DFT code (1 atoms): 5 s on 16 vCPUs (AMD EPYC).", "RPBE single point, with a search for lower electronic states, in the DFT code, 2 runs (108 to 116 atoms): 351 to 416 s each on 16 vCPUs (AMD EPYC).", "RPBE single point, with a search for lower electronic states, in the DFT code (108 atoms): 30 s on one H100.", "RPBE single point, with a search for lower electronic states, in the DFT code, 5 runs (116 to 117 atoms): 24 to 41 s each on one H200.", "PBEsol single point, with a search for lower electronic states, in the DFT code (116 atoms): 34 s on one H100."]}